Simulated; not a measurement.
{"formula": "SrMnPuO6", "space_group": "P-31c", "property": "relaxed structure and formation energy", "method": {"name": "r²SCAN+U (U = 1.7 eV on Mn and 1 eV on Pu)", "program": "dft", "known_error": "On 18 oxides and halides of Np and Pu in our tests, each left out of the fit of its elements' energies, it missed measured formation enthalpies by 0.04 eV per atom on average, but, partly against estimated enthalpies, it put some halides 0.05 to 0.27 too low."}, "notes": ["A learned potential took the relaxation's first steps, and DFT finished it. No distortion of lower symmetry was looked for, except any that an order of spins or orbitals brings, so the crystal may be unstable against one.", "The values with spin–orbit coupling rest on a further run, with no atom moved and the spins started along c. All the others leave it out.", "The hull is built from a list of measured and predicted phases of these elements, in the same method. Most of those were relaxed by a learned potential and then loosely by DFT, which in a few left the potential's cell as it was.", "The energies of the metals with a U, and of O₂, F₂ and Cl₂, each have a shift that is fitted to measured formation enthalpies.", "The density takes Pu's mass number as 244.", "The formation energy is relative to fcc Sr (ferromagnetic in r²SCAN, unlike the real metal; the moments lower that metal by about 8 meV per Sr atom), Mn's fitted energy, Pu's fitted energy and O₂'s fitted energy.", "Our list of phases has no other structure of this formula, so none was compared.", "The moments on plutonium are the spins alone, without the orbital moment, which opposes the spin and is usually as large or larger. The real moments on plutonium, and their order, may be quite different, or they may vanish.", "Plutonium has no stable isotope, so this crystal is radioactive.", "The formation energy isn't corrected for spin–orbit coupling.", "In our tests on oxides, the gap in r²SCAN with a U missed measured ones by 0.5 eV on average, and was about as often too wide as too narrow.", "r²SCAN+U can choose the wrong magnetic order, or give one to a crystal that really has none."], "caution": "Some of these results are doubtful; see the notes after them.", "structure": {"cell": {"a": 5.278, "c": 10.68}, "sites": [["Sr", "2b", 0, 0, 0], ["Mn", "2c", "1/3", "2/3", 0.25], ["Pu", "2d", "2/3", "1/3", 0.25], ["O", "12i", 0.0217, 0.3816, 0.1495]], "relaxed_in": "r²SCAN+U (U = 1.7 eV on Mn and 1 eV on Pu)", "before_relaxation": {"source": "a calculated one from the Alexandria database", "space_group": "P-31c", "cell": {"a": 5.337, "c": 10.832}, "sites": [["Sr", "2b", 0, 0, 0], ["Mn", "2c", "1/3", "2/3", 0.25], ["Pu", "2d", "2/3", "1/3", 0.25], ["O", "12i", 0.0106, 0.3751, 0.1489]]}}, "values": {"formation_energy_eV_per_atom": -2.543, "energy_above_hull_meV_per_atom": 79, "band_gap_eV": 1.35, "gap_is_direct": false, "least_direct_gap_eV": 1.4, "density_g_per_cm3": 6.22, "volume_Å3_per_atom": 14.32, "magnetic_order": "ferromagnetic", "kind_of_order_is_decided_in_this_method": false, "net_moment_μB_per_formula_unit": 5.0, "band_gap_with_spin_orbit_eV": 1.25, "dimensions_of_bonding": 3, "is_polar": false, "nearest_neighbours_Å": {"Mn–O": 1.91, "Pu–O": 2.06, "Sr–O": 2.53}, "neighbours": {"Sr": "6 O at 2.53 Å [SrO₆ octahedron, angles 84 to 96°]", "Mn": "6 O at 1.91 Å [MnO₆ octahedron, angles 84 to 94°]", "Pu": "6 O at 2.06 Å [PuO₆ octahedron, angles 76 to 95°]", "O": "1 Mn at 1.91 Å, 1 Pu at 2.06 Å and 1 Sr at 2.53 Å"}, "shortest_distances_of_other_pairs_Å": {"Mn–Pu": 3.05}, "lowest_mixture_of_other_formulas": [{"formula": "SrMnO3", "space_group": "C222_1", "share_of_atoms": 0.556, "formation_energy_eV_per_atom": -2.551, "structure_is_from": "the Materials Project"}, {"formula": "PuO2", "space_group": "Fm-3m", "share_of_atoms": 0.333, "formation_energy_eV_per_atom": -3.613, "structure_is_from": "the Materials Project"}, {"formula": "O2", "share_of_atoms": 0.111}], "energy_above_that_mixture_meV_per_atom": 79}, "notes_on_the_results": {"notes": ["Through its 6 O, Sr shares corners with 6 Mn and 6 Pu. Through its 6 O, Mn shares edges with 3 Pu, and corners with 6 Sr. Through its 6 O, Pu shares edges with 3 Mn, and corners with 6 Sr.", "The magnetic order is undecided, since the lowest states are too close to rank with confidence.", "An order of the f orbitals strains the crystal by up to 0.3% and shifts atoms by up to 0.04 Å, which is averaged out in the structure that is given. Before that averaging, Mn has 6 O (2 at 1.87, 2 at 1.91 and 2 at 1.95 Å); Pu has 6 O (2 at 2.02, 2 at 2.07 and 2 at 2.10 Å).", "Occupations of the d and f shells' natural orbitals, out of 1 for each spin, with U = 1.7 eV on Mn and 1 eV on Pu: Mn, majority 0.99 × 2, 0.98, 0.51, 0.49 and minority 0.32 × 2, 0.14, 0.13, 0.12; Pu, majority 0.99, 0.98, 0.52, 0.48, 0.35, 0.19 × 2 and minority 0.29, 0.25, 0.22, 0.13 × 2, 0.08, 0.02. These 5f orbitals are found without spin–orbit coupling, which would mix them, so the real states are combinations of them.", "The electrons with a U may settle in several states, and this is the lowest that a search found in this cell. The orbitals with a U have less symmetry than the starting structure, and the atoms were free to follow.", "The band gap is indirect, from a point near k = (0.31, 0.31, 0.28) to Γ. Both edges of the gap belong to the majority spin. The least direct gap within one spin lies at M. Here k is in the reciprocal axes of the conventional cell."]}, "run_times": {"relaxation_and_ground_state": ["The learned potential PET-OMat, first guess at the structure, which DFT may not use (18 atoms): 10 s on 4 vCPUs (AMD EPYC).", "r²SCAN+U single point, 26 runs: from 17 s (18 atoms, 24 k-points, light settings) to 12 min (18 atoms, 48 k-points, spin-polarised) on 4 vCPUs, summing to 42 min.", "r²SCAN+U single point, 14 runs (spin-polarised): from 12 s (36 atoms, 18 k-points, light settings) to 84 s (72 atoms, 8 k-points, light settings) on 16 vCPUs, summing to 7.8 min.", "r²SCAN+U search for the lowest filling of the orbitals, 3 runs (18 atoms, 12 k-points, spin-polarised, light settings): 28 s to 7.0 min each on 4 vCPUs (Intel Xeon), summing to 13 min.", "r²SCAN+U relaxation, 6 runs (spin-polarised): from 37 s (18 atoms, 75 k-points, 4 steps) to 7.6 min (36 atoms, 80 k-points, 2 steps) on 16 vCPUs, summing to 24 min.", "r²SCAN+U single point with band energies, 3 runs (18 atoms, spin-polarised): from 25 s (24 k-points, bands at 17 k-points) to 77 s (160 k-points, bands at 42 k-points) on 16 vCPUs (Intel Xeon), summing to 3.0 min.", "r²SCAN+U+SOC single point with band energies (18 atoms, 24 k-points, bands at 17 k-points): 1.9 min on 16 vCPUs (Intel Xeon).", "Together these used 13 vCPU-hours."]}}